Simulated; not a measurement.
{"formula": "Cs2URe3O12", "space_group": "R-3m", "property": "magnetic ground state among collinear orders", "method": {"name": "r²SCAN+U (U = 1 eV on uranium)", "program": "dft", "known_error": "On oxides and halides of Ce and uranium we have tested it on only two measured magnets, which are too few to give its error."}, "notes": ["The moments are spins alone, and a site's is that within a sphere whose radius is about 0.4 of its atom's shortest bond. That holds only a third to three quarters of a 4d or 5d ion's spin.", "A label such as O1 counts that element's sites, in the structure's order.", "The values with spin–orbit coupling rest on a further run, with no atom moved and the spins started along c. All the others leave it out.", "The polarisation is averaged over about 0.1 eV.", "The magnetic orders were compared without spin–orbit coupling, which is strong on Re, and can change which is lowest."], "caution": "Some of these results are doubtful; see the notes after them.", "structure": {"cell": {"a": 7.26, "c": 18.742}, "sites": [["Cs", "6c", 0, 0, 0.3811], ["U", "3a", 0, 0, 0], ["Re", "9d", 0.5, 0, 0.5], ["O", "18h", 0.1229, 0.8771, 0.1785], ["O", "18h", 0.1368, 0.8632, 0.9355]], "relaxed_in": "r²SCAN+U (U = 1 eV on uranium)", "starting_structure": "a calculated one from the Alexandria database"}, "values": {"magnetic_order": "ferromagnetic", "kind_of_order_is_decided_in_this_method": true, "net_moment_μB_per_formula_unit": 2.68, "magnetisation_T": 0.11, "site_moments_μB": {"U": 0.07, "Re": 0.39, "O1": 0.04, "O2": 0.03}, "spin_polarisation_at_fermi_level_percent": 8, "with_spin_orbit": {"sizes_of_spin_moments_μB": {"Re": 0.3}, "net_spin_moment_μB_per_formula_unit": 1.98}, "without_it_on_the_same_k_points": {"sizes_of_spin_moments_μB": {"Re": 0.36}, "net_spin_moment_μB_per_formula_unit": 2.35}, "list_of_orders": [{"order": "parallel spins", "energy_meV_per_magnetic_atom": 0}, {"order": "spins opposed in none of the Re–Re pairs at 3.63 Å, all at 6.59 Å and none at 7.26 Å (0.3 μB on Re)", "energy_meV_per_magnetic_atom": 13.0}, {"order": "spins opposed in 1/3 of the Re–Re pairs at 3.63 Å, 1/3 at 6.59 Å and 2/3 at 7.26 Å", "energy_meV_per_magnetic_atom": 21}, {"order": "spins opposed in 2/3 of the Re–Re pairs at 7.26 Å (0.6 μB on only 1/3 of the Re)", "energy_meV_per_magnetic_atom": 42}]}, "ground_state": {"method": "r²SCAN+U", "program": "dft", "energy_above_hull_meV_per_atom": 96}, "notes_on_the_results": {"notes": ["By their coarse meshes of k-points, the list's energies can be several meV off.", "The pairs that O bridges at over 140° are Re–O–Re at 3.63 Å (147°).", "This is the lowest state found from seven collinear starts. The list's distances and energies, per Re, are from rougher runs with fewer k-points, on the structure relaxed from parallel spins. With the two compared states relaxed and with the full k-points, the best other state (spins opposed in 1/3 of the pairs at 3.63 Å, 1/3 at 6.59 Å and 2/3 at 7.26 Å) lies 5.7 meV per Re higher. The list leaves out the state without moments, which lies at +72.", "The crystal comes out as a metal with its U, which suits insulators: a U favours moments, and an order of charges or orbitals that would open a gap can be missed."]}}